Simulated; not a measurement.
{"step": "RhH(PF3)4* + H* → Rh(PF3)4* + H2*", "face": "RhAl(110)", "about": "Part of a network of reactions for the thermal atomic layer deposition of RhAl on itself. The slab was cut from the crystal at rev-vdW-DF2's lattice (a = 2.990 Å), and is 6.4 Å thick, with its lowest 50% of atoms held and Al and Rh outermost. In rev-vdW-DF2 it had the lowest surface energy of 8 endings of 5 low-index faces that aren't polar, each in its smallest cell, at chemical potentials midway between those of the film's equilibria with its two neighbouring solids. In rev-vdW-DF2's tests of this slab with Cl, CO and an adatom, a finer k-mesh than the energies' moved an energy of adsorption by up to 0.04 eV (2.3%), a wider cell (where the site was the same) by 0.009 eV (0.5%), and more held layers by 0.06 eV (3.7%), where the percentages are of those energies' mean size.", "method": "Plane-wave PAW DFT in our DFT code. rev-vdW-DF2 made the structures and vibrations, from starts that learned potentials proposed, and r²SCAN+rVV10, optB88-vdW and RPBE are single points on those structures. optB88-vdW is close kin to rev-vdW-DF2, so their agreement shows little, and RPBE has no dispersion, so it binds large fragments too weakly. A star marks what is adsorbed. Each fragment is alone in its cell on a clean face, where a film that grows is crowded and rough. Energies are electronic, with no zero-point energy unless they say so. The slab is Al56Rh56, with its lowest 56 atoms held, in a cell of 1.77 nm² by 27.5 Å, with a dipole correction. Its k-mesh is 2×2 shifted for structures and 2×2 shifted for energies, which are extrapolated from a Gaussian smearing of 0.2 eV. Each energy had a search for lower electronic states. rev-vdW-DF2's also tested for a magnet, and the other methods have spin only where it found one. Wavenumbers are with the slab held still, so by the reduced mass the stretch of a bond to one of its atoms is too low, by up to about half where that atom is much the lighter. Reactants and products are each at their lowest found, and apart, from runs that aren't among those timed here. For a metal complex that any cycle doses, a whole silane, H2, O2, O3 and N2O, that is only among the forms in which it lands from the gas. Atoms count as bonded within 1.22 times the sum of their covalent radii plus 0.1 Å, and hollows of different stacking aren't told apart.", "search": "The learned potential PET-MAD began 18 scans and 40 guesses with the bonds half made, and refined the lowest, which it also tried at 24 other places. Another learned potential climbed from 32 copies of the lowest tops. DFT tried 4 of the lowest paths, and a lower one may exist. Moves between sites and conformers are taken to be faster than the step. One calculator jumped between all these structures, which is the likely cause of any warning on its trajectory's energy.", "known_errors": ["Against 15 barriers of small molecules on Ru, Rh, Ir and NiAl, derived from measurements (three are those of functionals that match molecular beams, one of them RPBE), the mean absolute error was 0.41 eV (46% of the mean size) in rev-vdW-DF2, 0.50 (55%) in r²SCAN+rVV10, 0.35 (39%) in optB88-vdW and 0.16 (18%) in RPBE. On average rev-vdW-DF2 put the 7 from the gas 0.56 eV (77%) too low, the 5 splittings on the surface 0.29 eV (31%) too low and the 3 recombinations 0.28 eV (22%) too high. In rev-vdW-DF2, 29 differences between them of over 0.2 eV (0.87 on average) were 58% off, and 86% had the right sign. So rev-vdW-DF2 missed our pass mark (0.2 eV and 25%, with differences under 50% off and 85% right in sign). RPBE met it. Trends between faces are barely tested. No measured case had a halogen, a precursor or a large ligand, or was on Mo or a silicide.", "In all 26 whole reactions that were checked against tabulated enthalpies (of metal halides, carbonyls and RuO₄), all four methods put the way from the gaseous precursor to the film too far uphill, by a mean 1.6 to 1.9 eV a molecule (47% to 57% of the mean size). Their spread doesn't show this error, and how it's shared among the steps is unknown.", "A random 162 steps were searched again on PET-MAD alone, about three times as hard and from another seed. In rev-vdW-DF2 its top was over 0.1 eV lower (about 14% of a typical barrier) in 24, and that much higher in 11. Only 10 of the lower ones were converged saddles that lead to the products, and those were at most 0.5 eV lower.", "As a test of the program alone, VASP made r²SCAN+rVV10 single points on the same structures for 1099 steps of smaller fragments without spin. Its barriers differed from our DFT code's by a mean 0.004 eV (0.6% of their mean size), and by at most 0.03."], "outcome": "The top is a saddle that was converged on DFT's forces, with a negative curvature along its mode. DFT relaxations from its two sides gave the structures before and after it. Those could stop at 0.05 eV/Å, so either may be a shelf and no true minimum.", "top_above_the_reactants_eV": {"rev-vdW-DF2": 0.71, "r²SCAN+rVV10": 0.83, "optB88-vdW": 0.67, "RPBE": 0.86, "range": "0.19 eV, 25% of their mean size (0.16 eV without RPBE)"}, "reaction_energy_eV": {"rev-vdW-DF2": -0.96, "r²SCAN+rVV10": -1.26, "optB88-vdW": -0.8, "RPBE": 0.31, "range": "1.57 eV, 189% of their mean size (0.46 eV without RPBE)", "signs": "differ, but only by RPBE's"}, "rates": {"about": "By transition-state theory, at kT/h over the highest in free energy of the top and the two sides, with no tunnelling, diffusion or count of equivalent paths. Where two fragments meet, a constant is per site, and is to be multiplied by both coverages. The adsorbate's atoms vibrate harmonically on a rigid slab, with imaginary modes and those under 50 cm⁻¹ raised to that, which understates the entropy of what is loosely bound.", "°C": [200, 300, 400], "forward": {"rev-vdW-DF2_zero_point_change_to_the_top_eV": -0.07, "rev-vdW-DF2_prefactor_over_the_top_at_300_°C_per_s": "2.2e+13", "log10_rate_constant_per_s": {"rev-vdW-DF2": [6.5, 7.7, 8.7], "r²SCAN+rVV10": [5.2, 6.7, 7.7], "optB88-vdW": [6.9, 8.1, 8.9], "RPBE": [4.8, 6.4, 7.5], "range": [2.1, 1.7, 1.4], "range_without_RPBE": [1.7, 1.4, 1.2]}}, "backward": {"rev-vdW-DF2_zero_point_change_to_the_top_eV": -0.05, "rev-vdW-DF2_prefactor_over_the_top_at_300_°C_per_s": "1.5e+14", "log10_rate_constant_per_s": {"rev-vdW-DF2": [-3.1, 0.0, 2.1], "r²SCAN+rVV10": [-7.6, -3.8, -1.1], "optB88-vdW": [-1.0, 1.7, 3.6], "RPBE": [8.8, 9.8, 10.5], "range": [16.4, 13.6, 11.6], "range_without_RPBE": [6.6, 5.5, 4.7]}}}, "in_rev-vdW-DF2": {"apart": {"RhH(PF3)4*": "no bond to the slab", "H*": "H to 1 Al and 2 Rh", "Rh(PF3)4*": "Rh to 2 Al and 2 Rh; P to 1 Rh (×2); F to 1 Al (×2)", "H2*": "H to 1 Rh (×2)"}, "along_the_path": {"before": {"eV_against_the_top_on_the_structures_mesh": -0.51, "parting_Rh1–H18_Å": 1.62, "forming_H18–H19_Å": 1.65, "bonded": "H to 1 Rh"}, "top": {"eV_against_the_top_on_the_structures_mesh": 0.0, "parting_Rh1–H18_Å": 2.33, "forming_H18–H19_Å": 0.96, "bonded": "H to 1 Rh (×2)"}, "after": {"eV_against_the_top_on_the_structures_mesh": -0.06, "parting_Rh1–H18_Å": 2.91, "forming_H18–H19_Å": 0.96, "bonded": "H to 1 Rh (×2)"}}, "at_the_top": {"bonds_to_the_slab_Å": {"H18–Rh(s)": [2.0], "H19–Rh(s)": [1.67]}, "own_bonds_Å": {"Rh1–P3": 2.21, "F2–P3": 1.61, "P3–F4": 1.6, "P3–F5": 1.59, "Rh1–P7": 2.21, "F6–P7": 1.58, "P7–F8": 1.6, "P7–F9": 1.61, "Rh1–P11": 2.23, "F10–P11": 1.58, "P11–F12": 1.58, "P11–F13": 1.58, "Rh1–P15": 2.21, "F14–P15": 1.6, "P15–F16": 1.58, "P15–F17": 1.61}, "bader_charge_e": -0.66, "bader_charges_e": {"Rh1": -0.27, "F2": -0.82, "P3": 2.31, "F4": -0.82, "F5": -0.79, "F6": -0.79, "P7": 2.3, "F8": -0.81, "F9": -0.82, "F10": -0.79, "P11": 2.42, "F12": -0.79, "F13": -0.79, "F14": -0.81, "P15": 2.3, "F16": -0.79, "F17": -0.82}, "work_function_eV": {"clean": 5.02, "with_it": 5.66}, "d_band_centre_of_the_bonded_atoms_when_clean_eV": -1.62, "largest_move_of_a_slab_atom_Å": 0.14, "wavenumbers_cm-1": "563i 7 10 12 15 23 27 37 39 41 45 48 51 53 55 58 149 155 156 190 190 196 204 204 205 273 277 279 327 332 334 343 344 348 352 356 358 469 470 473 488 509 644 707 725 738 741 753 773 793 800 803 829 829 851 1480 1878", "structure_Å": "Rh1 0.00 0.00 4.28; F2 -0.30 3.02 2.94; P3 -1.03 1.90 3.83; F4 -2.42 1.94 3.03; F5 -1.47 2.87 5.00; F6 -1.65 -2.78 5.05; P7 -1.13 -1.85 3.87; F8 -2.50 -1.82 3.04; F9 -0.46 -3.03 3.00; F10 0.88 1.09 7.27; P11 -0.01 0.03 6.51; F12 0.47 -1.25 7.31; F13 -1.36 0.27 7.29; F14 2.86 1.24 3.12; P15 2.16 0.00 3.86; F16 3.23 -0.15 5.01; F17 2.80 -1.13 2.89; H18 0.08 -0.16 1.95; H19 0.49 -0.88 1.48; Rh(s) 0.14 -0.27 -0.04"}}, "notes": ["RhH(PF3)4* is taken as it lands from the gas, with no full bond from its Rh to the slab. A form with one may be much lower, and may be the one in which it lands on another face.", "Whatever has over nine atoms other than H is in a wider cell than the rest. Each energy is taken against its own cell's clean slab."], "run_times": ["a search for a fragment's poses with the learned potential PET-MAD (130 atoms): 928 s on 16 vCPUs (AMD EPYC).", "a search for a step's saddles with the learned potential PET-MAD (131 atoms): 3,621 s on 16 vCPUs (Intel Xeon).", "rev-vdW-DF2 search for a saddle and its ends in our DFT code, with the learned potential PET-MAD choosing the steps, 2 runs (131 atoms): 882 to 1,692 s each on 16 vCPUs (AMD EPYC).", "rev-vdW-DF2 relaxation of a slab in our DFT code (112 atoms): 67 s on 16 vCPUs (AMD EPYC).", "rev-vdW-DF2 single point on a slab in our DFT code, with a search for lower electronic states, 3 runs (112 to 131 atoms): 45 to 1,001 s each on 16 vCPUs (AMD EPYC, Intel Xeon).", "r²SCAN+rVV10 single point on a slab in our DFT code, with a search for lower electronic states, 2 runs (112 to 131 atoms): 139 to 318 s each on 16 vCPUs (AMD EPYC, Intel Xeon).", "optB88-vdW single point on a slab in our DFT code, with a search for lower electronic states, 2 runs (112 to 131 atoms): 38 to 53 s each on 16 vCPUs (AMD EPYC).", "RPBE single point on a slab in our DFT code, with a search for lower electronic states, 2 runs (112 to 131 atoms): 39 to 48 s each on 16 vCPUs (AMD EPYC).", "searches for saddles and their ends with a learned potential, and not DFT (131 atoms): 11 s on one shared H100.", "rev-vdW-DF2 force constants of an adsorbate by finite differences in our DFT code, 4 runs (131 atoms): 664 to 1,148 s each on 16 vCPUs (AMD EPYC)."]}